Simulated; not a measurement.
{"formula": "KCeCl5", "space_group": "C2/c", "property": "Bader charges", "method": {"name": "r²SCAN+rVV10, with Bader's analysis of the density", "program": "our DFT code", "known_error": "In our tests on over 100 crystals, our DFT code's and VASP's mean charges of an element differed by 0.01 e in the median, and by about 0.3 e at most, in perchlorates, where our DFT code's match a calculation with all the electrons."}, "notes": ["Sites are numbered by element in the order of the structure's list, and are given only where an element's atoms differ by 0.05 e or more.", "A Bader charge is not an oxidation state: in a salt it's usually smaller, and in an alloy it also counts how the atoms share the space.", "Our own script averages the atoms' charges, and gives any maximum of the density on a bond between two like atoms of a non-metal or metalloid to those atoms.", "The remaining notes are on the crystal's structure and ground state.", "The gap of a halide in r²SCAN+rVV10 is typically 25 to 35% too narrow, by our tests."], "caution": "The crystal's structure or ground state is in some doubt; see the notes after the results.", "values": {"mean_charges_e": {"K": 0.89, "Ce": 2.2, "Cl": -0.62}, "charges_of_unlike_sites_e": {"Cl1": -0.67, "Cl2": -0.62, "Cl3": -0.59}, "mean_basin_volumes_Å3": {"K": 22.6, "Ce": 17.8, "Cl": 34.3}}, "structure": {"cell": {"a": 11.513, "b": 7.424, "c": 10.921, "beta": 114.11}, "sites": [["K", "4e", 0, 0.4932, 0.25], ["Ce", "4a", 0, 0, 0], ["Cl", "4e", 0, 0.0509, 0.25], ["Cl", "8f", 0.1093, 0.3114, 1.0283], ["Cl", "8f", 0.2127, 0.16, 0.6247]], "relaxed_in": "r²SCAN+rVV10", "starting_structure": "a calculated one from the Alexandria database"}, "ground_state": {"method": "r²SCAN+rVV10", "program": "our DFT code", "energy_above_hull_meV_per_atom": 53, "magnetic_order": "none"}, "notes_on_the_results": {"notes": ["The remaining notes are on the crystal's structure and ground state.", "The crystal's relaxation moved far from the starting structure."]}, "run_times": {"this_property": ["Our DFT code, r²SCAN+rVV10 single point with Bader charges (14 atoms, 96 k-points): 65 s on 16 vCPUs (Intel Xeon)."]}}